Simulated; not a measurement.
{"material": "amorphous Sb₃₁Ge₂₈Te₂₆Se₁₅", "family": "selector and phase-change alloys", "design": {"base": "Sb", "second": "Ge", "second_percent": 28, "third": "Te", "third_percent": 26, "fourth": "Se", "fourth_percent": 15}, "nominal_atomic_percent": {"Ge": 28.0, "Sb": 31.0, "Se": 15.0, "Te": 26.0}, "method": "A learned potential (a NEP) cooled 6 melts of about 100 atoms (starting temperature 1200 K) at 0.7 K/ps, under 0.3 GPa, and another, PET-MAD, annealed them. r²SCAN+rVV10 then relaxed each glass's atoms and volume at 0 K. The melts were cooled under a load, which was chosen to bring six trial glasses near their measured densities. So fast a quench leaves more disorder than a real glass has, and the composition may really crystallise or unmix. The cells were relaxed in r²SCAN+rVV10 at one k-point, without spin, first by VASP and then more tightly by our DFT code, which moved a cell's atoms by up to 1.11 Å. The density, the neighbours, the spectrum and HSE06's levels are our DFT code's, of the cells as it left them. The moduli, the formation energy and any dielectric constant are VASP's, of the cells as VASP had left them. A cell counts as relaxed if no force is over 0.15 eV/Å. A learned potential proposes how the ions follow a strain or a field, and directions in which it slides are pinned. That can leave one cell's modulus a fifth too high. The moduli are Voigt's averages, an upper bound. Neighbours are counted within 0.4 Å of the sum of their covalent radii but not across four-membered rings, and their means are over the atoms. The mean bond length averages each kind of bond's median. The formation energy is from the elements' crystals and molecules, whose runs had their own cutoff and k-meshes, with no correction. The electrons' responses are plain r²SCAN's. The spectrum is our DFT code's, of independent electrons on a 2×2×2 mesh, with the empty bands raised by HSE06's shift. Tauc's line is fitted where α is 100,000 to 400,000 per cm. The index is at 1550 nm, from that spectrum alone. The index leaves out the defects' absorption, below the Tauc gap or under 0.25 eV in r²SCAN. A nearly gapless cell's index can be a fifth from the others'. In plain r²SCAN the mean gap of the cells is 0.45 eV at Γ, but 0.23 eV on the spectrum's mesh, so a gap at Γ can overstate a cell's band gap.", "check_against_measurements": {"summary": "Against measurements on chalcogenide films and glasses, this method's mean error, and its root-mean-square error in a change, were: density 3% low and 4% (32 cases, and 1 with no value); Young's modulus 14% low and 20% (32 cases); index 7% high and 11% (18 cases); dielectric constant κ 4% high and 24% (8 cases, and 2 with no value); Tauc gap 22% low and 29% (27 cases). Over amorphous materials of all sorts, they were 1% high and 2% for 50 bond lengths, and 1% high and 13% for 53 coordination numbers. Between like materials the Tauc gap did no better than predicting no change. There were too few cases to judge dielectric constant κ. No formation energy or thermal conductivity was compared. The check didn't have our DFT code's relaxation, spectra and levels, so the errors with those are untested.", "properties": {"density": {"bar": "met", "least_change_taken_as_resolved": "10%"}, "Young's modulus": {"bar": "missed, with an error in a change of 20%, against a bar of 13% and 44% for predicting no change", "least_change_taken_as_resolved": "22%"}, "refractive index": {"bar": "missed, with an error in a change of 11%, against a bar of 3.5% and 22% for predicting no change", "least_change_taken_as_resolved": "13%"}, "mean bond length": {"bar": "missed, with an error in a change of 2.7% among films, against a bar of 2% and 22% for predicting no change", "least_change_taken_as_resolved": "4%"}, "mean coordination number": {"bar": "missed, with an error in a change of 13% (15% among films), against a bar of 10% and 69% for predicting no change", "least_change_taken_as_resolved": "17%"}}, "failed": {"Tauc gap, between like materials": "an error in a change of 29%, against a bar of 9% and 24% for predicting no change"}}, "density_g_per_cm3": {"mean": 5.591, "standard_error": 0.041, "cells": 6}, "youngs_modulus_gpa": null, "refractive_index": null, "tauc_gap_ev": {"mean": 0.499, "standard_error": 0.062, "cells": 6}, "mean_coordination": {"mean": 2.927, "standard_error": 0.021, "cells": 6}, "mean_bond_length_angstrom": {"mean": 2.709, "standard_error": 0.005, "cells": 6}, "formation_energy_ev_per_atom": {"mean": 0.019, "standard_error": 0.004, "cells": 6}, "reuss_lower_bound_on_youngs_modulus_gpa": null, "neighbours": {"Ge": {"Ge": {"number": 0.702, "median_distance_angstrom": 2.531}, "Sb": {"number": 0.714, "median_distance_angstrom": 2.715}, "Se": {"number": 0.821, "median_distance_angstrom": 2.445}, "Te": {"number": 1.369, "median_distance_angstrom": 2.707}}, "Sb": {"Ge": {"number": 0.645, "median_distance_angstrom": 2.715}, "Sb": {"number": 1.43, "median_distance_angstrom": 2.906}, "Se": {"number": 0.323, "median_distance_angstrom": 2.653}, "Te": {"number": 0.737, "median_distance_angstrom": 2.878}}, "Se": {"Ge": {"number": 1.533, "median_distance_angstrom": 2.445}, "Sb": {"number": 0.667, "median_distance_angstrom": 2.653}}, "Te": {"Ge": {"number": 1.474, "median_distance_angstrom": 2.707}, "Sb": {"number": 0.878, "median_distance_angstrom": 2.878}}}, "spectrum": {"note": "Near and below the gap it includes the defect states that so fast a quench leaves. There one cell's transition can dominate, and so coarse a mesh can exaggerate it. Points that those lowest transitions dominate are left out.", "photon_energy_ev": [1.0, 1.5, 2.0, 2.5, 3.0, 3.5], "epsilon_2": [8.913, 13.556, 16.932, 18.547, 18.193, 16.897]}, "each_cells_hse06_gap_between_levels_at_gamma_ev": [0.454, 0.604, 0.524, 0.63, 0.719, 0.868], "hse06_shift_of_the_spectrum_ev": 0.254, "each_cells_refractive_index": [null, 4.825, 5.388, null, 4.495, 4.636], "notes_on_the_results": {"why_null": "Values of refractive_index and each_cells_refractive_index that aren't known to be sound are left out. Values of youngs_modulus_gpa and reuss_lower_bound_on_youngs_modulus_gpa that aren't known to be sound are left out.", "remarks": ["Cell 1 gave no response to a field. As VASP had left it, its gap in r²SCAN is under 0.25 eV on the spectrum's finer mesh, which is too narrow for a finite field, and its response is left out.", "Cell 2 gave no response to a field. As VASP had left it, its Born charges missed their sum rule by over 0.1 e an atom, as a stalled run's can, and it is left out.", "Cell 3 gave no response to a field. As VASP had left it, its gap in r²SCAN is under 0.25 eV, which is too narrow for a finite field.", "Cell 4 gave no response to a field. As VASP had left it, its gap in r²SCAN is under 0.25 eV on the spectrum's finer mesh, which is too narrow for a finite field, and its response is left out.", "HSE06's highest filled and lowest empty levels at Γ may be a defect's.", "HSE06's shift is how much further apart it puts the six levels on each side of the gap, on average, than r²SCAN does.", "Tauc's line is fitted to the cells' mean r²SCAN spectrum of independent electrons, raised by HSE06's shift, where α is 100,000 to 400,000 cm⁻¹.", "The cells that have a spectrum have a mean density of 5.591 g/cm³."]}, "run_times": ["melt and quench on a learned NEP in LAMMPS, and an anneal on PET-MAD-S 1.6, 6 runs (97 to 103 atoms): 791 to 1,046 s each on 4 vCPUs (AMD EPYC, Intel Xeon).", "r²SCAN+rVV10 relaxation in our DFT code, 6 runs (97 to 103 atoms): 81 to 257 s each on 8 vCPUs (AMD EPYC).", "r²SCAN optical spectrum and HSE06 levels in our DFT code, 6 runs (97 to 103 atoms): 116 to 277 s each on 16 vCPUs (AMD EPYC, Intel Xeon)."]}